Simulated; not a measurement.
{"formula": "PbY2CoO6", "space_group": "P2_1/c", "property": "Bader charges", "method": {"name": "r²SCAN+U (U = 2.3 eV on Co), with Bader's analysis of the density", "program": "our DFT code", "known_error": "In our tests on over 100 crystals, our DFT code's and VASP's mean charges of an element differed by 0.01 e in the median, and by about 0.3 e at most, in perchlorates, where our DFT code's match a calculation with all the electrons."}, "notes": ["A Bader charge is not an oxidation state: in a salt it's usually smaller, and in an alloy it also counts how the atoms share the space.", "Our own script averages the atoms' charges, and gives any maximum of the density on a bond between two like atoms of a non-metal or metalloid to those atoms.", "The values leave out spin–orbit coupling.", "The remaining notes are on the crystal's structure and ground state.", "In our tests on oxides, the gap in r²SCAN with a U missed measured ones by 0.5 eV on average, and was about as often too wide as too narrow.", "r²SCAN+U can choose the wrong magnetic order, or give one to a crystal that really has none."], "values": {"mean_charges_e": {"Pb": 2.06, "Y": 2.24, "Co": 1.4, "O": -1.32}, "mean_basin_volumes_Å3": {"Pb": 13.3, "Y": 12.5, "Co": 9.2, "O": 13.2}}, "structure": {"cell": {"a": 5.428, "b": 5.751, "c": 9.594, "beta": 122.02}, "sites": [["Pb", "2a", 0, 0, 0], ["Y", "4e", 0.2861, 0.0696, 0.756], ["Co", "2d", 0.5, 0, 0.5], ["O", "4e", 0.1064, 0.0655, 0.2499], ["O", "4e", 0.2788, 0.6934, 0.0804], ["O", "4e", 0.3854, 0.1976, 0.069]], "relaxed_in": "r²SCAN+U (U = 2.3 eV on Co)", "starting_structure": "a calculated one from the Open Quantum Materials Database"}, "ground_state": {"method": "r²SCAN+U", "program": "our DFT code", "energy_above_hull_meV_per_atom": 74, "magnetic_order": "antiferromagnetic"}, "run_times": {"this_property": ["Our DFT code, r²SCAN+U single point with Bader charges (40 atoms, 96 k-points, spin-polarised): 3.7 min on 16 vCPUs (Intel Xeon)."]}}